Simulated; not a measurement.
{"formula": "MgZnTi2O6", "space_group": "R3", "property": "infrared spectrum", "method": {"name": "r²SCAN, from the harmonic vibrations at Γ and the Born charges", "program": "dft", "known_error": "In our tests of r²SCAN on 200 measured infrared and Raman lines of 41 crystals, half of the frequencies were within 1.6% and nine in ten within 7%, soft ones worst, but no intensity was compared with a measurement."}, "notes": ["By symmetry, the optical modes are 9A + 9E, seen in both Raman and infrared spectra.", "Only a few kinds of bond are examined in naming a mode's motion, so it may also stretch others.", "The lines are at their harmonic, transverse frequencies. Stability away from Γ wasn't calculated. Intensities are areas, averaged over directions and for a mole of the formula as it's written. A relative one has the largest as 100. Brackets give the direction of the field that is absorbed. Only the main shares of the kinetic energy are given.", "The remaining notes are on the crystal's structure and ground state.", "In a wide-gap oxide of Ti, V, Nb, Ta, Mo or W, the gap in r²SCAN is typically 0 to 15% below the measured edge of absorption, by our tests."], "structure": {"cell": {"a": 5.06, "c": 13.89}, "sites": [["Mg", "3a", 0, 0, 0], ["Zn", "3a", 0, 0, 0.2847], ["Ti", "3a", 0, 0, 0.4995], ["Ti", "3a", 0, 0, 0.7895], ["O", "9b", 0.0167, 0.6482, 0.0669], ["O", "9b", 0.0399, 0.3506, 0.5592]], "relaxed_in": "r²SCAN", "starting_structure": "a calculated one from the Materials Project"}, "values": {"infrared_active_lines": 18, "strongest_line_cm-1": 534, "its_intensity_km_per_mol": 2755, "total_intensity_km_per_mol": 11675, "highest_polar_longitudinal_frequency_cm-1": 791, "lines": [{"frequency_cm-1": 151, "symmetry": "A (∥ c)", "relative_intensity": 9, "raman_active": true, "kinetic_energy": "Zn 68%, O 16%"}, {"frequency_cm-1": 187, "symmetry": "E (⊥ c)", "relative_intensity": 10, "raman_active": true, "kinetic_energy": "Zn 66%, O 19%"}, {"frequency_cm-1": 239, "symmetry": "A (∥ c)", "relative_intensity": 3, "raman_active": true, "kinetic_energy": "Ti 89%"}, {"frequency_cm-1": 271, "symmetry": "E (⊥ c)", "relative_intensity": 34, "raman_active": true, "kinetic_energy": "O 66%, Ti 21%"}, {"frequency_cm-1": 286, "symmetry": "E (⊥ c)", "relative_intensity": 50, "raman_active": true, "kinetic_energy": "O 77%"}, {"frequency_cm-1": 305, "symmetry": "A (∥ c)", "relative_intensity": 29, "raman_active": true, "kinetic_energy": "Mg 54%, O 41%"}, {"frequency_cm-1": 315, "symmetry": "E (⊥ c)", "relative_intensity": 50, "raman_active": true, "kinetic_energy": "Mg 41%, O 30%, Ti 28%"}, {"frequency_cm-1": 342, "symmetry": "E (⊥ c)", "relative_intensity": 15, "raman_active": true, "kinetic_energy": "O 43%, Ti 28%, Mg 28%"}, {"frequency_cm-1": 395, "symmetry": "A (∥ c)", "relative_intensity": 1, "raman_active": true, "kinetic_energy": "O 84%"}, {"frequency_cm-1": 404, "symmetry": "A (∥ c)", "relative_intensity": 0, "raman_active": true, "kinetic_energy": "O 61%, Ti 21%, Mg 16%"}, {"frequency_cm-1": 432, "symmetry": "E (⊥ c)", "relative_intensity": 76, "raman_active": true, "kinetic_energy": "O 92%"}, {"frequency_cm-1": 478, "symmetry": "E (⊥ c)", "relative_intensity": 0, "raman_active": true, "kinetic_energy": "O 66%, Ti 27%"}, {"frequency_cm-1": 487, "symmetry": "A (∥ c)", "relative_intensity": 0, "raman_active": true, "kinetic_energy": "O 99%", "motion": "stretches Ti–O"}, {"frequency_cm-1": 505, "symmetry": "A (∥ c)", "relative_intensity": 33, "raman_active": true, "kinetic_energy": "O 67%, Ti 31%", "motion": "stretches Ti–O"}, {"frequency_cm-1": 534, "symmetry": "E (⊥ c)", "relative_intensity": 100, "raman_active": true, "kinetic_energy": "O 87%", "motion": "stretches Ti–O"}, {"frequency_cm-1": 633, "symmetry": "E (⊥ c)", "relative_intensity": 1, "raman_active": true, "kinetic_energy": "O 86%", "motion": "stretches Ti–O"}, {"frequency_cm-1": 697, "symmetry": "A (∥ c)", "relative_intensity": 12, "raman_active": true, "kinetic_energy": "O 94%", "motion": "stretches Ti–O"}, {"frequency_cm-1": 710, "symmetry": "A (∥ c)", "relative_intensity": 0, "raman_active": true, "kinetic_energy": "O 98%", "motion": "stretches Ti–O"}]}, "ground_state": {"method": "r²SCAN", "program": "dft", "energy_above_hull_meV_per_atom": 4, "magnetic_order": "none"}, "notes_on_the_results": {"notes": ["The Born charges, as means over directions and each element's atoms, are 2.41 for Mg, 2.62 for Zn, 4.84 for Ti and −2.45 for O. A line's dipole needn't follow from the mean Born charges, since their principal values run from 3.09 to 5.68 for Ti and from −3.78 to −1.32 for O."]}, "run_times": {"this_property": ["r²SCAN DFPT Γ-point phonons, permittivity and Born charges with their ground state (10 atoms, 98 k-points, further k-points of its own for the field's response): 72 s on 4 vCPUs (Intel Xeon Platinum 8124M)."]}}